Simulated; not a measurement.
{"formula": "Mg3Sb2", "space_group": "P-3m1", "property": "the gap's shift by zero-point motion and by warming, and its slope", "method": {"name": "the gap with temperature, starting from the crystal as relaxed in r²SCAN+rVV10", "program": "VASP 6.6.1; our DFT code; the learned potential PET-OMAD; the learned potential PET-MAD", "settings": {"functional": "r2SCAN"}, "run_in": "r²SCAN", "by_quantity": ["band gap: r²SCAN+rVV10's gap plus its shift to 300 K, by r²SCAN's harmonic phonons, and in part a learned potential's expansion of a structure that it relaxed and DFT didn't", "slope of the gap with temperature, zero-point shift of the gap: r²SCAN's harmonic phonons, and in part a learned potential's expansion of a structure that it relaxed and DFT didn't"], "in_general": "Second-order perturbation theory (Allen, Heine and Cardona, non-adiabatic) shifts the ground state's band edges by PBEsol's or r²SCAN's harmonic phonons, corrected for long polar waves. Thermal expansion comes from a learned potential, which relaxes the crystal itself, and its effect from the ground state's method. Anharmonicity, spin–orbit coupling and excitons are omitted. PBE's zero-point shifts mostly lie within 25% of measured ones (Miglio and others, 2020), and slopes are usually too gentle. A run that names no functional takes r²SCAN where the tool allows that for the crystal, and otherwise PBEsol. In our tests on 15 crystals, r²SCAN's zero-point shifts were 40% over measured ones at the median. PBEsol's shifts are ABINIT's or Quantum ESPRESSO 7.5's, with our own pseudopotentials. r²SCAN's are VASP's, from displaced supercells. Our scripts join the sums and work out α, the expansion, supercells' force constants and, outside ABINIT, the longest waves."}, "values": {"zero-point_shift_of_the_gap_with_r²SCAN's_phonons_in_meV": -32, "shift_of_the_gap_at_300_K_from_the_static_crystal's_with_r²SCAN's_phonons_in_meV": -17, "change_of_the_gap_with_temperature_near_300_K_with_r²SCAN's_phonons_in_meV/K": 0.017, "change_of_the_gap_with_temperature_near_300_K_at_a_fixed_lattice_with_r²SCAN's_phonons_in_meV/K": -0.06, "zero-point_shift_of_the_gap_at_a_fixed_lattice_with_r²SCAN's_phonons_in_meV": -39, "shift_of_the_gap_at_300_K_at_a_fixed_lattice_with_r²SCAN's_phonons_in_meV": -44, "band_gap_at_300_K_with_r²SCAN's_phonons_in_eV": 0.54, "Fröhlich_coupling_α_of_the_more_strongly_coupled_carrier_with_r²SCAN's_phonons": 0.7}, "structure": {"cell": {"a": 4.554, "c": 7.216}, "sites": [["Mg", "1a", 0, 0, 0], ["Mg", "2d", "1/3", "2/3", 0.3666], ["Sb", "2d", "1/3", "2/3", 0.7721]], "relaxed_in": "r²SCAN+rVV10", "starting_structure": "a measured one from the Crystallography Open Database"}, "notes_on_the_results": {"notes": ["The gap with temperature, by the non-adiabatic theory of Allen, Heine and Cardona in VASP, with r²SCAN's electrons and harmonic phonons in the ground state's own cell. Between the ground state's band edges this calculation has a gap of 0.55 eV.", "At a fixed lattice, zero-point motion moves the valence edge (at Γ) by +20 meV and the conduction edge (at K) by −20, and so the gap by −39. At 300 K these are +27, −17 and −44 meV.", "For comparison, the long-range field of polar phonons alone would bind a hole by 18 meV (α = 0.69, with ⟨√m⟩² = 0.36 electron masses), and an electron by 16 meV (α = 0.61, with ⟨√m⟩² = 0.3 electron masses). That is Fröhlich's αħω, with ε∞ = 11.3, ε₀ = 25.2 and a mean polar phonon of 27 meV. The Born charges and ε∞ are by perturbation theory in our DFT code, with r²SCAN.", "The phonons' mean energy is 19 meV. The atoms' root mean square displacements along one axis at 0 and 300 K are, in pm: Mg 6.7 and 13.8; Sb 4.2 and 11.6.", "The thermal expansion is by the quasi-harmonic approximation to first order, in the learned potential PET-OMAD, on a structure that the potential relaxed and DFT didn't. Put on the ground state's own cell, it changes the volume by +0.62% at 0 K and +1.78% at 300 K, by which temperature it has changed a by +0.53% and c by +0.72%. In r²SCAN+rVV10 that moves the gap by +7 and +27 meV, with a slope of +0.077 meV/K near 300 K. A second learned potential, PET-MAD, gives its own expansion, likewise of a structure that it relaxed, by which the gap in r²SCAN+rVV10 moves by +6 and +20 meV, with a slope of +0.056 meV/K. Such potentials' expansions are typically 10 to 20% off measurement, and they often err on which axis expands more.", "In all, the gap lies −32 meV from the static crystal's at 0 K, and −17 meV at 300 K. Near 300 K it changes by +0.017 meV/K: −0.060 by vibrations and +0.077 by expansion. With r²SCAN+rVV10's static gap of 0.56 eV, that leaves 0.54 eV at 300 K.", "The phonons were calculated in one supercell, of 90 atoms and with one wave vector for its electrons, and interpolated to a mesh of 30×30×16, with a correction for longer polar waves. Halving that mesh moves the shifts at 0 and 300 K by 8 and 5 meV, and the slope by 0.01 meV/K. Spin–orbit coupling is left out, which with Sb can change an edge and its shift."], "on_the_method": {"caveats": ["A second learned potential, PET-MAD, gives its own expansion, likewise of a structure that it relaxed, by which the gap in r²SCAN+rVV10 moves by +6 and +20 meV, with a slope of +0.056 meV/K. Such potentials' expansions are typically 10 to 20% off measurement, and they often err on which axis expands more."]}}, "run_times": {"this_calculation": ["Our DFT code, r²SCAN single point (5 atoms, 144 k-points): 2 s on 4 vCPUs (AMD EPYC).", "Our DFT code, r²SCAN DFPT permittivity and Born charges with their ground state (5 atoms, 144 k-points, 600-point k-mesh for the field's response in a reduced basis): 2.4 min on 4 vCPUs (AMD EPYC).", "The learned potential PET-OMAD, relaxation, and quasi-harmonic phonons in supercells (5-atom unit cell): 44 s on 4 vCPUs (Intel Xeon).", "Our DFT code, r²SCAN+rVV10 single point, 7 runs (5 atoms, 320 k-points): 4 s each on 4 vCPUs (AMD EPYC), summing to 28 s.", "Our DFT code, r²SCAN+rVV10 single point with band energies, 9 runs (5 atoms, 240 k-points): from 4 s (bands at 1 k-point) to 5 s (bands at 12 k-points) on 4 vCPUs (AMD EPYC), summing to 44 s.", "The learned potential PET-MAD, relaxation, and quasi-harmonic phonons in supercells (5-atom unit cell): 48 s on 4 vCPUs (Intel Xeon)."]}}